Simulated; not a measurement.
{"formula": "Ti5ON4", "space_group": "Immm", "property": "optical response and colour of a metal", "method": {"name": "r²SCAN", "program": "dft", "known_error": "In our tests on 21 metals, its reflectance near 633 nm missed the measured one by 4 percentage points in the median, but by 19 to 28 in copper, TiN and AuAl₂, and in an earlier test by 38 in VN."}, "notes": ["The spectrum is that of independent particles, without local fields or spin–orbit coupling. The free electrons' damping isn't calculated, but taken as 0.1 eV. The transitions between bands are smeared by 0.1 eV, and their lifetimes, which would smooth peaks and dips, are left out.", "A reflectance is a flat surface's at normal incidence, and the colour is that of its mirror reflection in daylight. They and ε are means over polarisations. The film is free-standing and has that mean ε, and the sunlight is AM1.5G. The sphere is far smaller than the wavelength, and a value for a range is a mean over photon energy.", "The lowest plasmon is taken as the first energy at which ε₁ rises through zero with an ε₂ under 2, or under 5 if that zero is sharp. The strongest peak of energy loss can lie far higher. Over 8 eV ε₁ often grazes zero, so the plasmon can be many eV wide, and another zero could have counted. Its energy hasn't been tested against measurement."], "values": {"unscreened_plasma_energy_of_free_electrons_eV": 7.23, "least_unscreened_plasma_energy_over_polarisations_eV": 6.67, "polarisation_of_plasmon_and_onset": "along b", "lowest_plasmon_eV": 12.43, "interband_onset_eV": null, "reflectance_percent": {"450 nm": 55, "550 nm": 74, "633 nm": 83, "650 nm": 84}, "permittivity_at_633_nm": {"ε1": -12, "ε2": 4.3}, "interband_ε2": {"0.5 eV": 54, "0.75 eV": 17, "1 eV": 9.8, "1.25 eV": 6.8, "1.5 eV": 5.2, "2 eV": 3.6, "3 eV": 2.4, "5 eV": 4.4}, "plasmonic_quality_−ε1/ε2_at_633_nm": 2.7, "colour_CIELAB": {"L*": 89, "a*": -1, "b*": 17, "C*": 17}, "sunlight_absorbed_by_an_opaque_piece_percent": 20, "daylight_through_a_10_nm_film_percent": 57, "width_of_hyperbolic_range_eV": 0.0, "absorption_of_a_small_sphere_in_water_um2_per_um3": {"400 to 700 nm": 53, "700 to 1350 nm": 1.8}, "mean_interband_ε2_from_800_to_2500_nm": 14}, "structure": {"cell": {"a": 2.994, "b": 4.236, "c": 15.031}, "sites": [["Ti", "2a", 0, 0, 0], ["Ti", "4i", 0, 0, 0.1991], ["Ti", "4i", 0, 0, 0.3939], ["O", "2d", 0.5, 0, 0.5], ["N", "4j", 0.5, 0, 0.0992], ["N", "4j", 0.5, 0, 0.2994]], "relaxed_in": "r²SCAN", "starting_structure": "a calculated one from the Alexandria database"}, "ground_state": {"method": "r²SCAN", "program": "dft", "energy_above_hull_meV_per_atom": 35, "magnetic_order": "none"}, "notes_on_the_results": {"notes": ["The free electrons' plasma energy is 7.23 eV (7.1 along a, 7.9 along b and 6.7 along c). The plasmon is given for light polarised along b, where the crystal conducts best. That polarisation's ε₁ first rises through zero at 3.20 eV, but with an ε₂ of 2.3 that is too damped to count as a plasmon. With such a loss a zero counts only if its width is under a fifth of its energy, and this one's width is 0.87 eV. The lowest zero that is sharp, or has little loss, is the plasmon at 12.43 eV.", "Up to 8 eV, the mean ε₂ of the transitions between bands has a local peak of 9.0 at 7.0 eV. For light polarised along b, the ε₂ of the transitions between bands is already over 1 at 0.3 eV, the lowest energy that is looked at, so no onset is given. A clear window, in which it stays under 1 just above the plasmon, is looked for only where the plasmon lies under 5 eV.", "Between 0.5 and 5 eV, a small sphere of it in water absorbs with its most prominent peak at 2.73 eV, where its cross-section for each volume is 103 μm² per μm³ and ε is −3.0 + 2.6i for the polarisation that absorbs most. The sphere's plasmon needs ε₁ near −3.5 and a small ε₂.", "From 7.29 eV to 7.71 eV, ε₁ is negative for one polarisation and positive for another, and that is the widest of several such stretches. But to count as hyperbolic it has to be larger in size than ε₂ in both, and no such range is 0.05 eV wide. Within that stretch it comes nearest at 7.44 eV, where ε is −0.19 + 7.5i along a, 0.61 + 6.6i along b and 0.13 + 7.8i along c."]}, "run_times": {"this_property": ["r²SCAN single point with independent-particle optics (10 atoms, 560 k-points, 59 empty bands): 58 min on 4 vCPUs (AMD EPYC)."]}}